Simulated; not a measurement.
{"property": "energy of a planar fault in a random alloy", "host": "Cu", "host_structure": "fcc", "alloy": "Cu(1−x)Zn(x) at x = 0.167", "fault": "intrinsic stacking fault on (1 1 1)", "series": ["The intrinsic stacking fault on (1 1 1) in fcc Cu(1−x)Zn(x)"], "definition": "The energy is the excess over the same cell before it slips, for each unit of area. It's the mean over six planes, each slipped in turn, with no atoms changing places, and so with no segregation. The alloy is taken as random, in the host's structure, and needn't be stable so.", "method": "r²SCAN, with plane waves and PAW, in a leaning periodic cell of 72 atoms with no vacuum, and one fault in its 13 Å. The cell is a special quasirandom one of our own making, with as many guests in each plane, annealed so that their pairs, and the changes in those on slipping, are near a random alloy's. Its volume and atoms were relaxed. After each slip the atoms and the cell's height relaxed again. The plane waves faded out smoothly about a cutoff of 450 eV, with Gaussian smearing of 0.2 eV, and energies are taken to zero width. It was relaxed on 3×3×2 k-points, and its energy is on 6×6×4. The DFT code's search for lower electronic states ran on each final structure, on the coarser mesh, and included magnetic ones. PBEsol and RPBE repeated every slip as single points on r²SCAN's structures, at 360 and 360 eV. The structures were scaled by 0.997 for PBEsol and 1.027 for RPBE, which brings the pure host to that functional's own volume. There is no spin–orbit coupling, and no vibration or temperature. r²SCAN took 3 such cells, from different seeds, and the energy is their mean. The other methods took the first alone, and add r²SCAN's change from that to the mean. The details below are the first's.", "known_errors": "The changes from the pure host missed their check against six measured alloys, of Cu, Ag, Ni and Ge. All fell, as measured, but five fell too far, and the median error was 91% (19 mJ/m²). In Cu that can take the energy below zero, where the measured ones stay positive. The one semiconductor was GeSi, whose measured change is within its own error. Real alloys needn't be random. Denser k-meshes moved three metallic alloys' energies by about 2 mJ/m² or less, which is up to a third of a small one. Six pure metals in this short cell were within 3 mJ/m² of their own records, which is 16% for Ag. Dilute cells from different seeds can be alike, and then understate the error. ", "fault_energy_mJ_per_m2": {"r2SCAN": 6.7, "PBEsol": 2.9, "RPBE": 7.8}, "agreement": "A method is within 3 of zero, so the sign is unsure. They span 4.9, or 84% of their mean size.", "by_cell_r2SCAN_mJ_per_m2": [6.4, 6.2, 7.4], "by_slip_mJ_per_m2": {"r2SCAN": [6.5, 18.1, -6.9, 6.1, 19.4, -4.6], "PBEsol": [2.6, 14.5, -10.4, 1.9, 15.7, -8.4], "RPBE": [7.7, 17.4, -3.6, 6.7, 18.9, -1.7]}, "standard_deviation_of_single_slips_r2SCAN_mJ_per_m2": 11.0, "at_the_fault_r2SCAN": {"on_the_coarser_mesh_mJ_per_m2": 4.0, "expansion_along_the_normal_ang": 0.01, "bonds_across_a_plane": {"Cu–Cu": {"count": 25.0, "mean_ang": 2.553}, "Cu–Zn": {"count": 10.0, "mean_ang": 2.56}, "Zn–Zn": {"count": 1.0, "mean_ang": 2.603}}}, "before_the_slip_r2SCAN": {"a_ang": 3.61, "a_over_the_host's": 1.0095, "bonds_in_the_cell": {"Cu–Cu": {"count": 300.0, "mean_ang": 2.548}, "Cu–Zn": {"count": 120.0, "mean_ang": 2.558}, "Zn–Zn": {"count": 12.0, "mean_ang": 2.619}}, "mean_bader_charges_e": {"Cu": -0.04, "Zn": 0.2}, "cell_ang": [[7.657, -4.421, 0.0], [0.0, 8.842, 0.0], [0.0, 0.0, 12.504]], "atoms_ang": ["Cu 1.294 0.737 1.047", "Cu 2.561 2.938 1.025", "Cu 3.820 0.750 1.037", "Cu 5.088 2.941 1.060", "Cu 6.383 0.733 1.055", "Cu 0.015 7.357 1.068", "Cu 1.280 5.150 1.037", "Cu 2.540 -1.468 1.053", "Cu 3.810 5.148 1.041", "Zn 5.061 -1.464 1.005", "Zn 6.398 -3.714 1.041", "Cu 0.008 2.942 1.026", "Cu 2.566 1.457 3.123", "Cu 3.849 3.687 3.127", "Cu 5.092 1.486 3.115", "Cu 6.385 3.686 3.132", "Cu 0.009 5.905 3.118", "Cu 1.277 -0.735 3.133", "Cu 2.557 5.906 3.124", "Cu 3.805 -0.732 3.130", "Cu 5.094 -2.957 3.132", "Zn 6.351 -0.742 3.131", "Cu 0.014 1.459 3.137", "Zn 1.333 3.667 3.100", "Cu 0.010 0.012 5.210", "Cu 1.295 2.192 5.218", "Cu 2.547 0.000 5.204", "Cu 3.812 2.218 5.203", "Cu 5.080 0.014 5.204", "Zn 6.361 2.250 5.211", "Zn 0.032 4.435 5.240", "Cu 1.294 6.647 5.210", "Cu 2.576 4.432 5.219", "Cu 3.821 -2.207 5.198", "Cu 5.097 4.443 5.206", "Cu 6.381 -2.219 5.209", "Cu 1.283 0.719 7.293", "Cu 2.567 2.952 7.300", "Cu 3.798 0.746 7.272", "Cu 5.087 2.959 7.283", "Cu 6.379 0.743 7.298", "Cu 0.013 7.366 7.290", "Cu 1.295 5.169 7.315", "Cu 2.537 -1.475 7.286", "Cu 3.825 5.153 7.290", "Zn 5.067 -1.471 7.292", "Cu 6.380 -3.686 7.275", "Zn 0.038 2.923 7.340", "Cu 2.531 1.478 9.378", "Cu 3.813 3.694 9.376", "Zn 5.061 1.443 9.350", "Zn 6.393 3.726 9.351", "Cu 0.001 5.886 9.375", "Cu 1.292 -0.735 9.364", "Cu 2.559 5.887 9.364", "Cu 3.805 -0.748 9.381", "Cu 5.097 -2.940 9.383", "Cu 6.385 -0.746 9.395", "Cu 0.015 1.476 9.400", "Cu 1.285 3.692 9.403", "Cu 0.022 0.005 11.463", "Cu 1.278 2.209 11.466", "Cu 2.559 0.013 11.462", "Cu 3.808 2.212 11.464", "Cu 5.098 -0.009 11.452", "Zn 6.360 2.200 11.512", "Cu 0.003 4.402 11.468", "Zn 1.314 6.626 11.458", "Cu 2.558 4.406 11.461", "Cu 3.834 -2.220 11.439", "Cu 5.088 4.424 11.460", "Cu 6.387 -2.214 11.448"]}, "run_times": ["r²SCAN relaxation of the perfect crystal, in the DFT code (1 atoms): 12 s on 8 vCPUs (AMD EPYC).", "r²SCAN relaxation and single point of the perfect alloy, in the DFT code, 3 runs (72 atoms): 619 to 809 s each on 16 vCPUs (AMD EPYC).", "r²SCAN relaxation and single point of the alloy, slipped on one plane, in the DFT code, 18 runs (72 atoms): 424 to 600 s each on 16 vCPUs (AMD EPYC).", "PBEsol search for the perfect crystal's volume, in the DFT code (1 atoms): 4 s on 8 vCPUs (AMD EPYC).", "PBEsol single points on r²SCAN's structures, in the DFT code, 7 runs (72 atoms): 190 to 236 s each on 16 vCPUs (AMD EPYC).", "RPBE search for the perfect crystal's volume, in the DFT code (1 atoms): 6 s on 8 vCPUs (AMD EPYC).", "RPBE single points on r²SCAN's structures, in the DFT code, 7 runs (72 atoms): 166 to 180 s each on 16 vCPUs (AMD EPYC)."]}